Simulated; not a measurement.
{"formula": "La2YScS6", "space_group": "P2_1/c", "property": "phonon spectrum", "method": {"name": "harmonic phonons by finite displacements in r²SCAN", "program": "The DFT code for the forces and phonopy 4.13 for the interpolation, with our own scripts for the force constants and sums", "known_error": "In our tests of r²SCAN on insulators without moments, the highest optical frequency at Γ, without any longitudinal shift, was typically 1.3% from the measured one (91 crystals) and the entropy at 298 K 1.2% (62), with nine in ten within about 6 and 4%, but one soft polar mode was 30% too low."}, "notes": ["The force constants are from frozen waves at 8 distinct wavevectors, on a superlattice that is at least 13 Å across.", "The LO–TO splitting is from Born charges and ε∞ found by perturbation theory with r²SCAN.", "The optical frequencies at Γ are without the shift of the longitudinal modes.", "The sums over the modes are given whether or not the crystal survives to each temperature, and leave out anharmonicity and thermal expansion.", "An instability between the calculated wavevectors could be missed, as could a weak one to a uniform strain.", "The Debye temperature is that of a Debye spectrum with the same mean frequency, and can lie far from the usual one, which rests on the sound waves.", "The dispersion's lines are in the reciprocal axes of the conventional cell, and run from Γ up to the wave that doubles the primitive cell. A point with * is interpolated, which is least sure for the lowest branches, and can make a real mode imaginary. At ζ = 0 the longitudinal modes have their shift for that direction.", "Wavevectors q are in the reciprocal axes of the conventional cell.", "The remaining notes are on the crystal's structure and ground state.", "The gap in r²SCAN is typically 20 to 30% too narrow, by our tests."], "structure": {"cell": {"a": 6.696, "b": 7.32, "c": 11.844, "beta": 123.84}, "sites": [["La", "4e", 0.2849, 0.0918, 0.7512], ["Y", "2a", 0, 0, 0], ["Sc", "2d", 0.5, 0, 0.5], ["S", "4e", 0.1272, 0.0435, 0.2576], ["S", "4e", 0.2519, 0.6831, 0.0639], ["S", "4e", 0.3914, 0.1943, 0.0655]], "relaxed_in": "r²SCAN", "starting_structure": "a calculated one from the Alexandria database"}, "values": {"has_imaginary_modes": false, "highest_frequency_cm-1": 372, "optical_frequencies_at_gamma_cm-1": [44, 72, 76, 76, 77, 79, 83, 91, 98, 98, 99, 108, 113, 119, 123, 132, 142, 146, 147, 152, 157, 158, 162, 163, 163, 168, 177, 181, 187, 193, 197, 206, 214, 224, 230, 231, 234, 237, 243, 245, 255, 260, 269, 269, 272, 275, 276, 279, 281, 285, 292, 294, 298, 301, 325, 338, 348], "highest_longitudinal_frequency_at_gamma_cm-1": 372, "frequencies_at_zone_boundary_cm-1": {"q = (0, 0, 1/2)": [37, 37, 50, 50, 57, 57, 76, 76, 87, 87, 91, 91, 105, 105, 109, 109, 132, 132, 136, 136, 148, 148, 158, 158, 161, 161, 166, 166, 177, 177, 183, 183, 199, 199, 214, 214, 217, 217, 237, 237, 242, 242, 249, 249, 266, 266, 270, 270, 275, 275, 281, 281, 284, 284, 297, 297, 346, 346, 350, 350], "q = (1/2, 1/2, 1/2)": [41, 41, 51, 51, 70, 70, 75, 75, 76, 76, 92, 92, 106, 106, 109, 109, 116, 116, 133, 133, 146, 146, 148, 148, 153, 153, 176, 176, 176, 176, 191, 191, 199, 199, 210, 210, 224, 224, 227, 227, 242, 242, 253, 253, 267, 267, 271, 271, 274, 274, 290, 290, 293, 293, 305, 305, 330, 330, 339, 339], "q = (1/2, 0, 0)": [42, 47, 51, 57, 64, 65, 70, 70, 71, 73, 80, 83, 125, 127, 128, 134, 134, 137, 138, 139, 145, 145, 149, 160, 164, 164, 169, 174, 178, 179, 179, 182, 187, 197, 212, 212, 214, 221, 224, 224, 231, 235, 236, 237, 257, 261, 270, 275, 278, 279, 281, 288, 290, 295, 299, 300, 345, 350, 352, 358], "q = (0, 1/2, 1/2)": [42, 42, 46, 46, 73, 73, 76, 76, 81, 81, 90, 90, 119, 119, 124, 124, 140, 140, 142, 142, 147, 147, 152, 152, 159, 159, 172, 172, 176, 176, 184, 184, 190, 190, 215, 215, 217, 217, 223, 223, 231, 231, 241, 241, 271, 271, 274, 274, 279, 279, 281, 281, 284, 284, 295, 295, 351, 351, 363, 363], "q = (1/2, 0, 1/2)": [45, 45, 49, 49, 60, 60, 68, 68, 80, 80, 96, 96, 100, 100, 128, 128, 137, 137, 137, 137, 140, 140, 158, 158, 165, 165, 168, 168, 179, 179, 187, 187, 190, 190, 210, 210, 219, 219, 225, 225, 236, 236, 241, 241, 266, 266, 272, 272, 276, 276, 289, 289, 293, 293, 296, 296, 345, 345, 350, 350], "q = (0, 1/2, 0)": [49, 49, 58, 58, 67, 67, 80, 80, 84, 84, 89, 89, 94, 94, 129, 129, 133, 133, 136, 136, 145, 145, 155, 155, 156, 156, 168, 168, 174, 174, 190, 190, 193, 193, 211, 211, 222, 222, 225, 225, 239, 239, 243, 243, 274, 274, 275, 275, 276, 276, 283, 283, 290, 290, 294, 294, 345, 345, 359, 359], "q = (1/2, 1/2, 0)": [53, 53, 59, 59, 61, 61, 65, 65, 82, 82, 84, 84, 108, 108, 112, 112, 129, 129, 134, 134, 146, 146, 146, 146, 172, 172, 173, 173, 176, 176, 187, 187, 200, 200, 216, 216, 219, 219, 222, 222, 233, 233, 241, 241, 271, 271, 275, 275, 280, 280, 286, 286, 289, 289, 298, 298, 340, 340, 343, 343]}, "dispersion_cm-1": {"(ζ, 0, 0)": {"ζ = 0": [0, 0, 0, 44, 72, 76, 76, 77, 79, 83, 91, 98, 99, 102, 113, 117, 119, 123, 132, 142, 146, 152, 152, 158, 162, 163, 163, 169, 171, 177, 181, 193, 197, 199, 206, 213, 224, 231, 232, 234, 243, 245, 254, 255, 260, 269, 272, 273, 275, 276, 279, 281, 285, 293, 298, 299, 325, 338, 348, 361], "ζ = 1/4*": [34, 41, 48, 57, 58, 66, 66, 78, 80, 81, 82, 96, 106, 113, 113, 116, 126, 131, 138, 140, 147, 148, 156, 160, 161, 165, 167, 167, 178, 179, 183, 190, 191, 197, 208, 218, 219, 224, 225, 229, 236, 241, 242, 247, 256, 267, 272, 274, 275, 279, 284, 285, 289, 291, 296, 299, 341, 346, 349, 356], "ζ = 1/2": [42, 47, 51, 57, 64, 65, 70, 70, 71, 73, 80, 83, 125, 127, 128, 134, 134, 137, 138, 139, 145, 145, 149, 160, 164, 164, 169, 174, 178, 179, 179, 182, 187, 197, 212, 212, 214, 221, 224, 224, 231, 235, 236, 237, 257, 261, 270, 275, 278, 279, 281, 288, 290, 295, 299, 300, 345, 350, 352, 358]}, "(0, ζ, 0)": {"ζ = 0": [0, 0, 0, 44, 72, 76, 76, 77, 79, 83, 91, 98, 99, 99, 108, 113, 119, 123, 132, 146, 147, 151, 152, 157, 158, 163, 163, 165, 169, 177, 182, 187, 193, 200, 206, 224, 230, 231, 232, 237, 243, 245, 248, 255, 266, 269, 269, 272, 275, 277, 279, 281, 292, 293, 297, 301, 325, 338, 348, 372], "ζ = 1/4*": [33, 36, 47, 62, 63, 71, 74, 76, 81, 82, 93, 93, 97, 107, 113, 117, 117, 127, 134, 141, 141, 149, 150, 156, 161, 168, 169, 170, 171, 176, 184, 187, 192, 199, 206, 222, 224, 225, 228, 233, 239, 243, 245, 250, 268, 271, 272, 275, 277, 277, 281, 282, 291, 293, 294, 295, 335, 345, 349, 369], "ζ = 1/2": [49, 49, 58, 58, 67, 67, 80, 80, 84, 84, 89, 89, 94, 94, 129, 129, 133, 133, 136, 136, 145, 145, 155, 155, 156, 156, 168, 168, 174, 174, 190, 190, 193, 193, 211, 211, 222, 222, 225, 225, 239, 239, 243, 243, 274, 274, 275, 275, 276, 276, 283, 283, 290, 290, 294, 294, 345, 345, 359, 359]}, "(0, 0, ζ)": {"ζ = 0": [0, 0, 0, 44, 72, 76, 76, 77, 79, 83, 91, 98, 99, 108, 112, 113, 119, 123, 132, 142, 146, 148, 152, 158, 162, 162, 163, 169, 173, 177, 181, 190, 197, 204, 206, 213, 224, 231, 234, 236, 243, 245, 248, 257, 260, 269, 269, 272, 275, 276, 279, 282, 285, 293, 298, 300, 325, 338, 348, 359], "ζ = 1/4*": [20, 27, 40, 46, 62, 70, 71, 78, 84, 87, 89, 97, 99, 107, 111, 113, 125, 129, 134, 141, 145, 146, 152, 159, 161, 163, 164, 167, 175, 176, 185, 188, 196, 203, 209, 214, 221, 226, 235, 235, 243, 244, 247, 256, 258, 268, 271, 273, 274, 276, 278, 283, 284, 288, 296, 299, 336, 341, 348, 357], "ζ = 1/2": [37, 37, 50, 50, 57, 57, 76, 76, 87, 87, 91, 91, 105, 105, 109, 109, 132, 132, 136, 136, 148, 148, 158, 158, 161, 161, 166, 166, 177, 177, 183, 183, 199, 199, 214, 214, 217, 217, 237, 237, 242, 242, 249, 249, 266, 266, 270, 270, 275, 275, 281, 281, 284, 284, 297, 297, 346, 346, 350, 350]}}, "density_of_states": {"bin_width_cm-1": 20, "percent_of_modes": [0, 1, 6, 8, 6, 5, 8, 7, 9, 7, 5, 8, 4, 9, 9, 1, 1, 5, 0]}, "mean_frequency_cm-1": 187, "mean_frequency_by_element_cm-1": {"La": 98, "Y": 156, "Sc": 213, "S": 217}, "debye_temperature_of_the_mean_frequency_K": 359, "widest_gap_cm-1": 20, "branch_groups": [{"branches": 56, "range_cm-1": [0, 305], "kinetic_energy_percent": {"S": 58, "La": 21, "Y": 10, "Sc": 10}}, {"branches": 4, "range_cm-1": [325, 372], "kinetic_energy_percent": {"S": 85}}], "zero_point_energy_meV_per_atom": 34.8, "vibrational_free_energy_meV_per_atom": {"50 K": 34, "100 K": 31, "200 K": 13, "298 K": -15, "600 K": -144, "1000 K": -374}, "vibrational_entropy_J_per_K_mol_atoms": {"50 K": 3.5, "100 K": 10.5, "200 K": 23.1, "298 K": 31.9, "600 K": 48.6, "1000 K": 61.2}, "isochoric_heat_capacity_J_per_K_mol_atoms": {"50 K": 6.4, "100 K": 14.4, "200 K": 21.1, "298 K": 23.0, "600 K": 24.4, "1000 K": 24.8}, "isochoric_specific_heat_at_298_K_J_per_g_K": 0.381, "mean_on_site_force_constant_N_per_m": {"La": 103, "Y": 154, "Sc": 135, "S": 100}, "rms_displacement_along_one_axis_at_298_K_Å": {"La": 0.103, "Y": 0.088, "Sc": 0.089, "S": 0.103}, "rms_displacement_along_one_axis_at_0_K_Å": {"La": 0.04, "Y": 0.039, "Sc": 0.046, "S": 0.054}, "rms_displacement_by_axis_at_298_K_Å": {"La": {"a": 0.106, "b": 0.086, "c": 0.111}, "Y": {"a": 0.092, "b": 0.084, "c": 0.092}, "Sc": {"a": 0.093, "b": 0.086, "c": 0.087}, "S": {"a": 0.105, "b": 0.096, "c": 0.107}}}, "ground_state": {"method": "r²SCAN", "program": "dft", "energy_above_hull_meV_per_atom": 12, "magnetic_order": "none"}, "notes_on_the_results": {"notes": ["The zone's boundary is listed only where a wave doubles the cell. The softest mode there has 52% of its kinetic energy on La, 29% on S and 14% on Y, and moves the atoms mostly along a."]}, "run_times": {"this_property": ["r²SCAN single point, 145 runs: from 9 s (20 atoms, 64 k-points) to 82 s (40 atoms, 32 k-points) on 16 vCPUs, summing to 96 min.", "r²SCAN DFPT permittivity and Born charges with their ground state (20 atoms, 36 k-points, further k-points of its own for the field's response): 36 s on 16 vCPUs (AMD EPYC).", "phonopy, phonon spectrum and thermal properties from given force constants (20 atoms): 4 s on 4 vCPUs (AMD EPYC).", "phonopy, phonon density of states from given force constants (20 atoms): 2 s on 4 vCPUs (AMD EPYC).", "phonopy, phonon dispersion from given force constants (20 atoms): 2 s on 4 vCPUs (AMD EPYC).", "Together these used 26 vCPU-hours."]}}